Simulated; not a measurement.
{"formula": "CoNi2CuAl4", "space_group": "R-3m", "property": "Bader charges", "method": {"name": "r²SCAN, with Bader's analysis of the density", "program": "our DFT code", "known_error": "In our tests on over 100 crystals, our DFT code's and VASP's mean charges of an element differed by 0.01 e in the median, and by about 0.3 e at most, in perchlorates, where our DFT code's match a calculation with all the electrons."}, "notes": ["Sites are numbered by element in the order of the structure's list, and are given only where an element's atoms differ by 0.05 e or more.", "A Bader charge is not an oxidation state: in a salt it's usually smaller, and in an alloy it also counts how the atoms share the space.", "Our own script averages the atoms' charges, and gives any maximum of the density on a bond between two like atoms of a non-metal or metalloid to those atoms.", "Electrons between the atoms, as in an electride, count as an atom's unless the density has a maximum there.", "The remaining notes are on the crystal's structure and ground state.", "r²SCAN puts the magnetic metals Cr, Fe and Co too low in energy beside many of their compounds, so one that has been made can seem unstable, most of all where that element is among its competing phases.", "r²SCAN can give a metal moments that are too large, or that the real one lacks, and can choose the wrong order."], "values": {"mean_charges_e": {"Co": -1.97, "Ni": -1.98, "Cu": -1.4, "Al": 1.83}, "charges_of_unlike_sites_e": {"Al1": 1.79, "Al2": 1.88}, "mean_basin_volumes_Å3": {"Co": 18.3, "Ni": 18.3, "Cu": 16.8, "Al": 6.0}}, "structure": {"cell": {"a": 4.071, "c": 19.995}, "sites": [["Co", "3a", 0, 0, 0], ["Ni", "6c", 0, 0, 0.2509], ["Cu", "3b", 0, 0, 0.5], ["Al", "6c", 0, 0, 0.1231], ["Al", "6c", 0, 0, 0.3733]], "relaxed_in": "r²SCAN", "starting_structure": "a calculated one from the Alexandria database"}, "ground_state": {"method": "r²SCAN", "program": "our DFT code", "energy_above_hull_meV_per_atom": 15, "magnetic_order": "antiferromagnetic"}, "run_times": {"this_property": ["Our DFT code, r²SCAN single point with Bader charges (16 atoms, 432 k-points, spin-polarised): 43 s on 16 vCPUs (AMD EPYC)."]}}